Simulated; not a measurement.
{"formula": "BaCuSb", "space_group": "I4_1md", "property": "band gap under pressure", "method": {"name": "r²SCAN+rVV10, from cells of slightly less and more volume with the shape and atoms relaxed, at 0 K", "program": "dft", "known_error": "In our tests of r²SCAN on nine mostly stiff crystals without moments, the gap's dE/d ln V was on average 1.0 eV from the measured one and its dE/dP 7 meV per GPa, though a soft crystal's error per GPa can be many times that."}, "notes": ["The slopes leave out spin–orbit coupling, which can change them."], "caution": "The crystal's structure or ground state is in some doubt; see the notes after the results.", "structure": {"cell": {"a": 4.653, "c": 15.781}, "sites": [["Ba", "4a", 0, 0, 0], ["Cu", "4a", 0, 0, 0.4142], ["Sb", "4a", 0, 0, 0.582]], "relaxed_in": "r²SCAN+rVV10", "starting_structure": "a calculated one from the Alexandria database"}, "values": {"gap_slope_with_pressure_meV_per_GPa": 21.1, "gap_slope_with_log_volume_eV": -1.07, "least_direct_gap_slope_with_log_volume_eV": -1.14, "hydrostatic_bulk_modulus_GPa": 50.9}, "ground_state": {"method": "r²SCAN+rVV10", "program": "dft", "energy_above_hull_meV_per_atom": 40, "band_gap_eV": 0.36, "band_gap_with_spin_orbit_eV": 0.33, "magnetic_order": "none"}, "notes_on_the_results": {"notes": ["With 1% less and more volume (steps of 0.01 in ln V), and the shape and atoms relaxed, the pressure changes by +0.52 and −0.50 GPa, which is a bulk modulus of 50.9 GPa. Each 1% of volume changes a by 0.36% and c by 0.27%.", "The r²SCAN+rVV10 gap changes by +11 meV when squeezed and by −11 meV when stretched, so dE/d ln V is −1.07 eV and dE/dP is 21.1 meV per GPa.", "The least direct gap changes by +11 meV when squeezed and by −12 meV when stretched, so its dE/d ln V is −1.14 eV and its dE/dP is 22.5 meV per GPa.", "The remaining notes are on the crystal's structure and ground state.", "The crystal lies 40 meV per atom above another structure of this formula, one from the Materials Project in space group P6_3/mmc.", "In r²SCAN+rVV10, a gap as narrow as this crystal's is often half the real one, or less."]}, "run_times": {"this_property": ["r²SCAN+rVV10 relaxation in a fixed cell, 5 runs (6 atoms, 243 k-points): from 17 s (1 step) to 27 s (3 steps) on 4 vCPUs (Intel Xeon), summing to 1.9 min.", "r²SCAN+rVV10 single point with band energies, 3 runs (6 atoms, 147 k-points, bands at 31 k-points): 12 to 19 s each on 4 vCPUs (Intel Xeon), summing to 43 s.", "Together these used 11 vCPU-minutes."]}}